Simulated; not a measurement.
{"formula": "Ag2ZrS3", "space_group": "Cc", "property": "spin–orbit splittings at the band edges", "method": {"name": "r²SCAN with spin–orbit coupling", "program": "dft", "known_error": "In our tests on 11 semiconductors with no atom heavier than tellurium, r²SCAN's split-off energies were typically 5% under the measured ones (in Carrier and Wei, arXiv:cond-mat/0403409), while its gaps are usually too narrow, and its spin splittings have had only one test against measurement (Sakano et al., arXiv:1205.3005)."}, "notes": ["The bands, and so the gap, were made self-consistent with spin–orbit coupling, with no atom moved.", "Coordinates of k are in the reciprocal axes of the conventional cell.", "The remaining notes are on the crystal's structure and ground state.", "r²SCAN puts Cu's and Ag's filled d levels too high, so such a compound's gap is typically 0.6 to 1.1 eV too narrow, and can close."], "values": {"r²SCAN_gap_without_the_coupling_eV": 0.95, "r²SCAN_gap_with_the_coupling_eV": 0.94, "valence_top_at": "zone-boundary point k = (0, 1, 0)", "conduction_bottom_at": "zone-boundary point k = (0.5, 0.5, −0.5)", "valence_spin_splitting_meV": 0, "valence_spin_splitting_coefficient_α_eV_Å": 0.06, "conduction_spin_splitting_meV": 0, "conduction_spin_splitting_coefficient_α_eV_Å": 0.07}, "structure": {"cell": {"a": 7.174, "b": 11.11, "c": 6.714, "beta": 115.51}, "sites": [["Ag", "4a", 0, 0.0895, 0], ["Ag", "4a", 0.0495, 0.2617, 0.5745], ["Zr", "4a", 0.0154, 0.4142, 0.1461], ["S", "4a", 0.225, 0.4239, 0.9044], ["S", "4a", 0.2346, 0.2329, 0.3243], ["S", "4a", 0.2817, 0.0726, 0.8404]], "relaxed_in": "r²SCAN", "starting_structure": "a calculated one from the Open Quantum Materials Database"}, "ground_state": {"method": "r²SCAN", "program": "dft", "energy_above_hull_meV_per_atom": 56, "magnetic_order": "none"}, "notes_on_the_results": {"notes": ["Without the coupling, neither edge is a threefold level that lies clear of the other bands, so no split-off energy is given.", "Spins at the valence edge: the band's two branches lie within 1 meV of each other. Near the zone-boundary point k = (0, 1, 0) they part by 2αk, with a linear coefficient α of 0.06 eV Å along [0 1 0], under 0.05 roughly along [1 0 0], and next to nothing at right angles to both. The spins mix Rashba's pattern with Dresselhaus's. Their component along any one axis makes up at most 70% of their squared length, with each direction of k weighted by its splitting squared. Rashba's pattern makes up 60% of the spins' squared length, with the same weights.", "Spins at the conduction edge: the band's two branches lie within 1 meV of each other. Near the zone-boundary point k = (0.5, 0.5, −0.5) they part by 2αk, with a linear coefficient α of 0.07 eV Å roughly along [2 0 −1], under 0.05 roughly along [2 0 3], and next to nothing at right angles to both. The spins circle round the point at right angles to k, in Rashba's pattern. Their component along any one axis makes up at most 70% of their squared length, with each direction of k weighted by its splitting squared. Rashba's pattern makes up 88% of the spins' squared length, with the same weights."]}, "run_times": {"this_property": ["r²SCAN+SOC single point with band energies (12 atoms, 4×4×4 k-mesh, with a search for the band edges over many further k-points): 28 s on 16 vCPUs (AMD EPYC)."]}}